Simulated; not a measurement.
{"formula": "Ca2NiMnO6", "space_group": "P312", "property": "Bader charges", "method": {"name": "r²SCAN+U (U = 2.4 eV on Ni and 1.7 eV on Mn), with Bader's analysis of the density", "program": "our DFT code", "known_error": "In our tests on over 100 crystals, our DFT code's and VASP's mean charges of an element differed by 0.01 e in the median, and by about 0.3 e at most, in perchlorates, where our DFT code's match a calculation with all the electrons."}, "notes": ["A Bader charge is not an oxidation state: in a salt it's usually smaller, and in an alloy it also counts how the atoms share the space.", "Our own script averages the atoms' charges, and gives any maximum of the density on a bond between two like atoms of a non-metal or metalloid to those atoms.", "The remaining notes are on the crystal's structure and ground state.", "In our tests on oxides, the gap in r²SCAN with a U missed measured ones by 0.5 eV on average, and was about as often too wide as too narrow.", "r²SCAN+U can choose the wrong magnetic order, or give one to a crystal that really has none."], "caution": "The crystal's structure or ground state is in some doubt; see the notes after the results.", "structure": {"cell": {"a": 5.423, "c": 4.88}, "sites": [["Ca", "1a", 0, 0, 0], ["Ca", "1d", "1/3", "2/3", 0.5], ["Ni", "1e", "2/3", "1/3", 0], ["Mn", "1f", "2/3", "1/3", 0.5], ["O", "6l", 0.4012, 0.0679, 0.2479]], "relaxed_in": "r²SCAN+U (U = 2.4 eV on Ni and 1.7 eV on Mn)", "starting_structure": "a calculated one from the Alexandria database"}, "values": {"mean_charges_e": {"Ca": 1.63, "Ni": 1.49, "Mn": 1.96, "O": -1.12}, "mean_basin_volumes_Å3": {"Ca": 12.1, "Ni": 6.8, "Mn": 6.6, "O": 14.4}}, "ground_state": {"method": "r²SCAN+U", "program": "our DFT code", "energy_above_hull_meV_per_atom": 23, "magnetic_order": "ferromagnetic", "kind_of_order_is_decided_in_this_method": false}, "notes_on_the_results": {"notes": ["The remaining notes are on the crystal's structure and ground state.", "The magnetic order is undecided, since the lowest states are too close to rank with confidence.", "The gap depends on the order: in r²SCAN+U and on the same k-points, another state, with opposed spins and no net moment, has a gap that is 0.05 eV wider."]}, "run_times": {"this_property": ["Our DFT code, r²SCAN+U single point with Bader charges (10 atoms, 384 k-points, spin-polarised): 76 s on 4 vCPUs (AMD EPYC)."]}}